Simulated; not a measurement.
{"formula": "Ag6ReBr12", "space_group": "R-3", "property": "magnetic ordering temperature, exchange couplings and magnons", "method": {"name": "r²SCAN linear response, with a classical Monte Carlo", "program": "The DFT code and UppASD 6.0.2"}, "notes": ["These values belong to the calculated collinear order, which may well not be the real one, and another order would have others.", "The spins are turned slightly, with all the electrons free to relax, and the energy is mapped on E = −Σ J e·e over pairs of unit vectors, so a positive J favours parallel spins.", "The Curie–Weiss temperature is much rougher than an ordering temperature, and can have the wrong sign where couplings compete.", "A coupling's neighbours are the number of such pairs that an atom of its first site has, on average.", "The values leave out spin–orbit coupling.", "The remaining notes are on the crystal's structure and ground state.", "Without a U, r²SCAN+rVV10 can turn an insulating oxide or halide with moments into a metal.", "The magnetic orders were compared without spin–orbit coupling, which is strong on Re, and can change which is lowest.", "r²SCAN+rVV10 can give a metal moments that are too large, or that the real one lacks, and can choose the wrong order."], "caution": "Some of these results are doubtful; see the notes after them.", "structure": {"cell": {"a": 11.925, "c": 12.329}, "sites": [["Ag", "18f", 0.0214, 0.2596, 0.6198], ["Re", "3a", 0, 0, 0], ["Br", "18f", 0.0102, 0.2035, 0.3808], ["Br", "18f", 0.0255, 0.1804, 0.8817]], "relaxed_in": "r²SCAN+rVV10", "starting_structure": "a calculated one from the Alexandria database"}, "values": {"curie_temperature_K": 140, "mean_field_temperature_K": 186, "curie_weiss_temperature_K": 186, "model_keeps_the_order": true, "magnon_bandwidth_meV": 124, "mean_spins_with_what_they_induce_μB": {"Re": 1.12}, "chief_couplings": [{"pair": "Re–Re", "distance_Å": 8.02, "neighbours": 6, "J_meV": 0.58}, {"pair": "Re–Re", "distance_Å": 10.72, "neighbours": 6, "J_meV": 0.48}, {"pair": "Re–Re", "distance_Å": 11.93, "neighbours": 6, "J_meV": 6.98}]}, "ground_state": {"method": "r²SCAN+rVV10", "program": "dft", "energy_above_hull_meV_per_atom": 25, "magnetic_order": "ferromagnetic", "kind_of_order_is_decided_in_this_method": false}, "notes_on_the_results": {"notes": ["An oxide or a halide without a gap is often a false metal, whose couplings can be far from the real crystal's.", "In this calculation it is a metal.", "All of one atom's couplings add up to: Re +48.1 meV. The model fades them out between 12 and 24 Å, and each sum is of the faded ones, though the chief couplings are given whole.", "In the model this order is stable against every small turn, so no spiral, canting or other order lies lower.", "Moments this small change their size as they turn, which the model leaves out, so the temperatures may be wrong by a factor of two or more.", "The magnons are from linear spin-wave theory without anisotropy, and the stiffness D of ħω = Dq² is 1300 meV Å², the geometric mean of three principal values that run from 300 to 2700. That is an exchange stiffness A of 1.2 pJ/m. But the long waves depend too much on distant couplings for that to be given as a value. The higher magnons would be broadened by the electrons' spin flips. The model holds these small moments at a fixed size, so its magnons may be far off.", "The response is on a k-mesh of 216 points, with a smearing of 0.1 eV.", "A metal's distant couplings converge slowly. In our test on 142 metals of up to 16 atoms, by the force theorem, a k-mesh 1.5 times as fine, with the couplings faded out by 36 Å, changed the mean-field temperature by a median 1%. It changed those stiffnesses and magnon speeds that we would give as values by a median 3%, and one in ten by over 14%, and it reversed the order's stability against small turns in 9 of the metals.", "The remaining notes are on the crystal's structure and ground state.", "The crystal's relaxation moved far from the starting structure.", "The crystal's strongest bonds, judged by their lengths, formed layers before its relaxation, and now form a three-dimensional network.", "The magnetic order is undecided, since the lowest states are too close to rank with confidence.", "The ground state's Fermi level lies about 0.4 eV below a gap of about 0.8 eV, with 2 holes between them for every 19 atoms."]}, "run_times": {"this_property": ["r²SCAN single point (19 atoms, 54 k-points, spin-polarised, light settings): 8 s on 16 vCPUs (Intel Xeon).", "r²SCAN single point with exchange couplings (19 atoms, 6×6×6 k-mesh, spin-polarised): 6.9 min on 16 vCPUs (Intel Xeon).", "UppASD, classical Heisenberg Monte Carlo temperature scan with the model's ground state and spin waves (1 spin and 49 couplings per cell, supercells of some thousands of spins): 94 s on 2 vCPUs (AMD EPYC).", "Together these used 1.9 vCPU-hours."]}}